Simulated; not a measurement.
{"material": "amorphous SiO₂/largely crystalline HfO₂ with an oxide layer of 75% Ti and 25% Yb", "family": "dipole layers between amorphous silica and largely crystalline hafnia", "design": {"dopant": "Ti", "codopant": "Yb", "share": 25}, "added_cations_1e14_per_cm2": {"Ti": 5.44, "Yb": 1.81}, "method": "Learned potentials made this structure. NEP89 quenched the two films, and PET-MAD relaxed them, and then, with every mass set to 25 u, melted the middle of the stack at 5000 K, held it at 3200 K for 4.5 ps, cooled it to 1400 K in 9 ps and then to 100 K, and relaxed it. r²SCAN in VASP at 420 eV (PAW, Γ point, dipole correction) then relaxed it for up to 12 steps, towards 0.12 eV/Å. Atoms tagged 0 stayed where the potentials put them, and those tagged 2 moved as one body. A threshold shift is the vacuum step of a blank, which is the same stack with a layer of HfO₂, less this stack's. The learned potential is poor for open 4f shells, so it melted Lu in place of Yb, and only the DFT relaxation tells the two apart. There Yb is trivalent, with its 4f electrons held in the core, so their levels are left out of the gap. Our DFT code has no PAW file of Eu, Gd or Yb with 4f in the core, so VASP calculated these cells. The undoped ones are our DFT code's.", "check_against_measurements": "This method missed its check: for six elements, differences between mean shifts were 0.32 V off, where 0.25 was allowed and predicting no change gives 0.44. That supports a large change's direction, and not its size. The other quantities are unchecked. Measured with Ti alone, in other stacks: about +0.25 V for 1 nm of its oxide (Maeng et al., Applied Physics Letters 96, 082905, 2010). No measured shift was compared for Yb.", "limits": "There is no silicon channel, gate metal or fixed charge, and the layer was put at the interface by hand. The potentials have no explicit long-range electrostatics. PET-MAD's energies favour large dipoles more than r²SCAN's do, so it probably exaggerates differences between layers. The slab's free faces can set its gap. The melt's height is fixed by an assumed volume for each oxide, which the added thickness mostly repeats.", "note": "This is one small glass. Its step scatters from glass to glass by 0.6 to 1.2 V, depending on the layer, so only the mean of many is a prediction. A state's shares are of its weight inside VASP's PAW spheres, and another division would give other shares.", "zero_of_the_shifts": "The blank only adds HfO₂ to HfO₂, which should shift nothing, yet its vacuum step lies 0.26 ± 0.05 V from that of the stack with no layer, for an unknown cause. So the zero of these shifts is unsure by about that much, and those from the blank were mostly more negative than the measured ones. This layer's mean shift is negative from the blank and positive from the stack with no layer, so the calculation doesn't show which way it moves a threshold.", "threshold_shift_of_all_cells_V": {"mean": -0.087, "standard_error": 0.07, "cells": 126, "mean_from_the_stack_with_no_layer": 0.182}, "r2SCAN": {"vacuum_step_hafnia_less_silica_eV": -1.718, "slab_gap_eV": 2.769, "highest_filled_state_shares": {"O": 0.92, "Si": 0.0, "Hf": 0.02, "Ti": 0.01, "Yb": 0.05}, "lowest_empty_state_shares": {"O": 0.08, "Si": 0.0, "Hf": 0.05, "Ti": 0.87, "Yb": 0.0}, "threshold_shift_V": 0.148, "largest_force_left_eV_per_angstrom": 0.381, "dopants": {"Ti": {"effective_coordination_number": 4.44, "oxygen_bond_angstrom": 1.893, "share_of_its_oxygens_on_Si": 0.17, "share_of_its_oxygens_on_Hf": 0.7}, "Yb": {"effective_coordination_number": 4.29, "oxygen_bond_angstrom": 2.149, "share_of_its_oxygens_on_Si": 0.56, "share_of_its_oxygens_on_Hf": 0.44}}, "Si_O_Si_bridges": 43, "oxygens_on_one_Si": 10, "O_O_bonds": 0}, "structure_from_the_learned_potentials": {"cell_angstrom": [10.5, 10.5, 29.0], "elements": "O Si Si O O Si Si O O Si O O O O O O Si Si O O O O O Si O O O O O Si O O Si Si Si O O O O O Si O Si O O Si O Si O O O O O O Si Si Si O Si O Si O O O O O Si Si Si O O O O O O O Hf O O Hf Hf O Hf O Hf O O Hf O O O Hf O O Hf O Hf O O Hf O O O O Hf O O O Hf Hf O O O Hf O Hf O Hf O O O Hf O Hf O Hf O O O Hf O O Hf O O Hf O Hf O O O Hf O O Ti Ti O Ti O O O O O O O O O Yb Ti Yb O Ti O O O O Ti", "tags": "01110110100100100000110011110000010110001101001101000110001101001101100012212112121121211212222111121122221221122221211121122112121112212211212211111111111111111111111", "positions_angstrom": [[3.617, 1.126, 7.456], [10.486, 0.204, 11.857], [6.939, 2.351, 14.098], [7.662, 0.963, 10.187], [2.63, 7.328, 5.629], [7.496, 6.095, 11.529], [2.224, 2.254, 11.507], [6.095, 4.151, 5.866], [7.539, 5.879, 13.13], [1.507, 3.139, 6.252], [9.418, 0.23, 6.083], [2.031, 8.316, 10.053], [2.141, 4.634, 6.013], [0.182, 6.115, 6.075], [5.692, 0.717, 12.068], [10.441, 2.784, 5.919], [6.279, 2.517, 6.056], [1.749, 6.162, 6.405], [7.219, 9.412, 6.934], [8.988, 1.961, 8.006], [1.162, 1.272, 12.251], [0.778, 3.993, 17.647], [2.459, 2.173, 5.355], [8.832, 9.543, 7.035], [5.986, 2.849, 10.271], [4.648, 8.339, 11.275], [8.342, 7.429, 10.985], [2.279, 7.094, 12.489], [9.32, 8.074, 6.639], [2.61, 7.685, 8.724], [4.846, 8.746, 6.396], [6.202, 2.205, 7.655], [6.778, 5.261, 6.856], [3.136, 9.449, 15.112], [9.443, 6.507, 7.011], [10.182, 0.854, 10.373], [7.362, 2.541, 12.522], [1.699, 2.822, 7.846], [9.465, 6.393, 8.642], [7.808, 2.2, 5.604], [1.312, 7.844, 11.406], [5.999, 6.269, 10.882], [3.26, 8.761, 6.172], [1.872, 3.838, 11.644], [5.09, 1.649, 5.339], [9.194, 1.832, 6.381], [2.661, 1.794, 9.99], [4.524, 1.115, 13.179], [9.324, 9.931, 8.534], [8.549, 5.075, 10.758], [3.969, 6.852, 9.038], [2.619, 8.9, 7.65], [6.53, 4.688, 8.356], [0.628, 9.188, 11.917], [6.705, 1.75, 11.235], [3.077, 2.262, 8.483], [6.088, 8.315, 7.302], [6.265, 6.781, 6.811], [9.405, 6.396, 10.239], [3.53, 2.095, 12.439], [3.602, 1.123, 5.825], [3.817, 10.314, 13.857], [8.343, 5.433, 6.512], [1.749, 6.509, 8.012], [9.213, 0.03, 12.799], [9.088, 9.446, 16.076], [5.746, 3.326, 8.733], [9.017, 0.86, 9.269], [5.158, 7.474, 10.04], [5.972, 8.356, 8.934], [3.092, 10.142, 5.322], [4.138, 3.494, 8.583], [6.37, 8.164, 14.526], [0.315, 7.962, 21.655], [0.364, 9.713, 23.609], [5.82, 6.13, 18.043], [1.73, 9.711, 22.134], [5.276, 2.122, 14.269], [6.584, 8.42, 17.69], [6.979, 2.704, 22.153], [0.076, 8.01, 19.547], [5.568, 0.959, 21.664], [5.526, 7.305, 16.201], [6.526, 2.71, 19.958], [9.57, 4.456, 23.245], [7.531, 1.091, 14.85], [8.423, 9.709, 23.675], [10.321, 4.282, 19.503], [1.163, 8.672, 17.921], [8.09, 4.454, 21.866], [1.683, 4.788, 14.491], [6.979, 6.206, 22.153], [3.166, 9.709, 23.669], [8.424, 6.209, 23.675], [1.73, 2.71, 22.132], [6.771, 9.613, 19.991], [5.388, 7.873, 19.469], [4.175, 6.308, 19.987], [8.525, 4.31, 18.2], [6.982, 9.706, 22.148], [9.421, 9.746, 19.565], [1.452, 9.787, 20.063], [5.609, 2.705, 23.625], [5.563, 4.454, 21.666], [1.729, 6.211, 22.134], [2.845, 7.962, 21.85], [9.222, 7.816, 17.926], [8.093, 7.956, 21.861], [9.569, 7.958, 23.244], [5.345, 4.679, 19.424], [0.328, 6.612, 10.958], [5.564, 7.95, 21.666], [8.423, 2.704, 23.678], [9.571, 0.958, 23.243], [5.61, 6.203, 23.625], [2.753, 9.942, 18.335], [0.313, 4.46, 21.653], [5.484, 0.756, 19.601], [1.5, 6.379, 16.941], [1.535, 9.146, 15.058], [0.366, 2.711, 23.61], [2.448, 2.73, 17.949], [3.456, 4.463, 18.584], [4.312, 4.459, 23.247], [5.608, 9.707, 23.616], [0.227, 8.176, 16.193], [1.556, 6.402, 19.812], [2.847, 0.959, 21.848], [9.538, 6.153, 19.69], [4.312, 7.958, 23.247], [6.867, 6.215, 20.066], [4.261, 9.581, 19.646], [0.046, 0.996, 19.529], [2.843, 4.463, 21.851], [0.365, 6.209, 23.611], [8.139, 9.817, 17.966], [0.318, 0.964, 21.653], [4.313, 0.958, 23.245], [3.768, 1.426, 18.828], [6.716, 0.893, 18.031], [8.096, 0.957, 21.858], [7.942, 6.253, 18.257], [3.166, 2.71, 23.661], [3.166, 6.212, 23.666], [7.815, 2.534, 18.464], [8.279, 5.321, 14.821], [9.091, 1.224, 17.961], [2.396, 5.175, 12.829], [1.354, 0.974, 17.968], [3.822, 7.753, 17.908], [3.505, 2.987, 16.294], [7.506, 6.212, 16.186], [3.866, 7.982, 15.037], [3.506, 10.168, 16.5], [4.855, 5.452, 15.716], [5.989, 3.54, 17.636], [4.094, 5.303, 12.998], [8.008, 9.713, 14.262], [5.147, 3.718, 15.978], [4.694, 7.362, 13.098], [1.353, 2.772, 19.934], [2.796, 6.258, 18.467], [9.998, 6.544, 15.223], [9.214, 2.637, 19.906], [6.967, 3.769, 14.916], [9.537, 4.14, 15.323], [0.596, 5.038, 15.865]]}, "structure_after_r2SCAN": {"cell_angstrom": [10.5, 10.5, 29.0], "elements": "O Si Si O O Si Si O O Si O O O O O O Si Si O O O O O Si O O O O O Si O O Si Si Si O O O O O Si O Si O O Si O Si O O O O O O Si Si Si O Si O Si O O O O O Si Si Si O O O O O O O Hf O O Hf Hf O Hf O Hf O O Hf O O O Hf O O Hf O Hf O O Hf O O O O Hf O O O Hf Hf O O O Hf O Hf O Hf O O O Hf O Hf O Hf O O O Hf O O Hf O O Hf O Hf O O O Hf O O Ti Ti O Ti O O O O O O O O O Yb Ti Yb O Ti O O O O Ti", "tags": "01110110100100100000110011110000010110001101001101000110001101001101100012212112121121211212222111121122221221122221211121122112121112212211212211111111111111111111111", "positions_angstrom": [[3.617, 1.126, 7.456], [10.592, 0.328, 11.788], [6.988, 2.716, 14.015], [7.801, 1.061, 10.228], [2.63, 7.328, 5.629], [7.447, 6.22, 11.41], [2.273, 2.331, 11.41], [6.095, 4.151, 5.866], [7.331, 6.244, 13.017], [1.507, 3.139, 6.252], [9.418, 0.23, 6.083], [2.016, 8.356, 10.026], [2.141, 4.634, 6.013], [0.182, 6.115, 6.075], [5.886, 0.896, 12.129], [10.441, 2.784, 5.919], [6.279, 2.517, 6.056], [1.749, 6.162, 6.405], [7.219, 9.412, 6.934], [8.988, 1.961, 8.006], [1.296, 1.332, 12.233], [0.733, 4.548, 17.364], [2.459, 2.173, 5.355], [8.832, 9.543, 7.035], [6.031, 2.897, 10.26], [4.702, 8.305, 11.281], [8.315, 7.525, 10.842], [2.326, 7.196, 12.433], [9.32, 8.074, 6.639], [2.61, 7.685, 8.724], [4.846, 8.746, 6.396], [6.202, 2.205, 7.655], [6.778, 5.261, 6.856], [3.101, 9.84, 14.845], [9.443, 6.507, 7.011], [10.346, 0.918, 10.271], [7.47, 2.819, 12.451], [1.699, 2.822, 7.846], [9.465, 6.393, 8.642], [7.808, 2.2, 5.604], [1.31, 7.938, 11.397], [6.0, 6.216, 10.694], [3.26, 8.761, 6.172], [1.776, 3.878, 11.439], [5.09, 1.649, 5.339], [9.194, 1.832, 6.381], [2.682, 1.731, 9.951], [4.614, 1.431, 13.056], [9.324, 9.931, 8.534], [8.577, 5.16, 10.838], [3.969, 6.852, 9.038], [2.619, 8.9, 7.65], [6.53, 4.688, 8.356], [0.62, 9.275, 11.901], [6.859, 1.909, 11.223], [3.077, 2.262, 8.483], [6.088, 8.315, 7.302], [6.265, 6.781, 6.811], [9.421, 6.452, 10.23], [3.667, 2.377, 12.221], [3.602, 1.123, 5.825], [3.814, 10.673, 13.636], [8.343, 5.433, 6.512], [1.749, 6.509, 8.012], [9.254, 0.294, 12.642], [9.074, 9.897, 15.722], [5.746, 3.326, 8.733], [9.102, 0.882, 9.253], [5.156, 7.468, 10.008], [5.972, 8.356, 8.934], [3.092, 10.142, 5.322], [4.138, 3.494, 8.583], [6.318, 8.58, 14.335], [0.281, 8.583, 21.285], [0.33, 10.334, 23.24], [5.81, 6.652, 17.722], [1.696, 10.332, 21.765], [5.32, 2.481, 14.134], [6.633, 8.948, 17.422], [6.945, 3.326, 21.783], [0.067, 8.612, 19.192], [5.533, 1.58, 21.295], [5.497, 7.83, 15.975], [6.493, 3.312, 19.614], [9.536, 5.077, 22.875], [7.562, 1.471, 14.807], [8.388, 10.33, 23.305], [10.272, 4.867, 19.188], [1.191, 9.206, 17.576], [8.056, 5.076, 21.497], [1.609, 5.009, 14.271], [6.944, 6.827, 21.783], [3.131, 10.33, 23.299], [8.39, 6.83, 23.305], [1.695, 3.332, 21.762], [6.717, 10.233, 19.67], [5.371, 8.485, 19.149], [4.159, 6.899, 19.651], [8.488, 4.914, 17.909], [6.948, 10.328, 21.779], [9.397, 10.34, 19.132], [1.398, 10.398, 19.704], [5.574, 3.326, 23.256], [5.529, 5.075, 21.297], [1.694, 6.832, 21.765], [2.811, 8.583, 21.481], [9.26, 8.362, 17.584], [8.059, 8.578, 21.492], [9.535, 8.579, 22.875], [5.304, 5.27, 19.09], [0.32, 6.684, 11.002], [5.53, 8.571, 21.296], [8.389, 3.326, 23.308], [9.537, 1.579, 22.874], [5.575, 6.824, 23.256], [2.702, 10.559, 18.007], [0.279, 5.081, 21.284], [5.461, 1.351, 19.247], [1.46, 6.905, 16.612], [1.501, 9.582, 14.757], [0.332, 3.332, 23.241], [2.424, 3.312, 17.629], [3.425, 5.045, 18.264], [4.278, 5.08, 22.877], [5.574, 10.328, 23.246], [0.204, 8.63, 15.887], [1.532, 7.029, 19.492], [2.813, 1.58, 21.479], [9.529, 6.747, 19.374], [4.278, 8.579, 22.877], [6.835, 6.855, 19.732], [4.238, 10.18, 19.264], [0.006, 1.59, 19.164], [2.809, 5.084, 21.481], [0.331, 6.83, 23.242], [8.156, 10.425, 17.522], [0.284, 1.586, 21.283], [4.279, 1.579, 22.876], [3.742, 2.025, 18.483], [6.716, 1.471, 17.703], [8.062, 1.578, 21.488], [7.94, 6.87, 17.981], [3.132, 3.331, 23.292], [3.132, 6.833, 23.296], [7.792, 3.125, 18.117], [8.259, 5.795, 14.632], [9.092, 1.831, 17.582], [2.316, 5.245, 12.589], [1.329, 1.573, 17.626], [3.865, 8.286, 17.566], [3.469, 3.561, 15.977], [7.522, 6.734, 15.958], [3.803, 8.364, 14.811], [3.478, 10.62, 16.203], [4.942, 6.004, 15.283], [5.919, 4.098, 17.316], [4.021, 5.273, 12.802], [7.861, 10.123, 13.976], [5.129, 4.231, 15.647], [4.636, 7.327, 13.074], [1.318, 3.369, 19.593], [2.779, 6.852, 18.142], [9.961, 6.994, 14.892], [9.184, 3.21, 19.561], [6.983, 4.171, 14.747], [9.487, 4.577, 15.153], [0.547, 5.492, 15.599]]}, "run_times": ["melt and quench of 2 cells with the learned potential PET-MAD, 64 runs (167 atoms): 2,597 to 5,814 s each on 4 vCPUs (AMD EPYC, Intel Xeon).", "r²SCAN relaxation in VASP, 128 runs (167 atoms): 1,083 to 16,173 s each on 16 vCPUs (AMD EPYC, Intel Xeon).", "HSE06 single point in VASP, 4 runs (167 atoms): 1,856 to 2,210 s each on 16 vCPUs (AMD EPYC, Intel Xeon)."]}